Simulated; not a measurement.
{"formula": "ScTaGe", "space_group": "I4/mmm", "property": "plasma frequency and Fermi velocity", "method": {"name": "r²SCAN", "program": "The DFT code and BoltzTraP2 26.3.1", "known_error": "In our tests on 28 metals, its plasma frequencies missed the measured ones by 13% in the median and were mostly too high, most of all in the magnets Fe and FeSn, at 1.7 and 2.6 times the measured."}, "notes": ["BoltzTraP2 interpolated the bands from 1530 irreducible k-points. The sums over the Fermi surface are at 300 K, without spin–orbit coupling. The plasma frequency is Drude's, unscreened. All electrons are taken to have one mean free path λ, which isn't calculated. Correlations that make electrons heavier are left out.", "These are the figures of the magnetic order that is given, and can change much with that order."], "caution": "The crystal's structure or ground state is in some doubt; see the notes after the results.", "values": {"plasma_frequency_eV": 3.05, "rms_fermi_velocity_1e5_m_per_s": 3.11, "resistivity_times_mean_free_path_1e-16_ohm_m2": 18.5, "lowest_plasma_frequency_eV": 2.08, "highest_plasma_frequency_eV": 3.43, "resistivity_times_mean_free_path_along_best_axis_1e-16_ohm_m2": 14.9, "resistivity_times_mean_free_path_along_worst_axis_1e-16_ohm_m2": 35.3}, "structure": {"cell": {"a": 3.902, "c": 14.898}, "sites": [["Sc", "4e", 0, 0, 0.1744], ["Ta", "4c", 0, 0.5, 0], ["Ge", "4e", 0, 0, 0.3661]], "relaxed_in": "r²SCAN", "starting_structure": "a calculated one from the Alexandria database"}, "ground_state": {"method": "r²SCAN", "program": "dft", "energy_above_hull_meV_per_atom": 23, "magnetic_order": "antiferromagnetic", "kind_of_order_is_decided_in_this_method": false}, "notes_on_the_results": {"notes": ["The plasma frequency is 3.43 eV in the ab plane and 2.08 along c, with a root mean square of 3.05. On their own k-mesh, these sums have 0.69 states per eV and atom at the Fermi level.", "The resistivity times λ is 14.9 × 10⁻¹⁶ Ω m² in the ab plane and 35.3 along c, with a harmonic mean of 18.5.", "The remaining notes are on the crystal's structure and ground state.", "The crystal lies 23 meV per atom above another structure of this formula, one from OQMD in space group P4/nmm.", "The magnetic order is undecided, since the lowest states are too close to rank with confidence. DFT often gives a metal weak moments that the real one lacks, so this one's may not be real."]}, "run_times": {"this_property": ["r²SCAN single point with band energies, 10 runs (12 atoms, 392 k-points, spin-polarised): from 19 s (bands at 45 k-points) to 2.3 min (bands at 320 k-points) on 16 vCPUs, summing to 9.0 min.", "BoltzTraP2, band interpolation and Boltzmann transport, 5 runs (12 atoms, 18 bands): from 3 s (45 irreducible k-points) to 28 s (1,530 irreducible k-points) on 4 vCPUs, summing to 53 s.", "Together these used 2.5 vCPU-hours."]}}